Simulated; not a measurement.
{"formula": "AgZnNi2F8", "space_group": "C2/m", "property": "electronic permittivity and Born charges", "method": {"name": "HSE06 perturbation theory, with the ions held, on the structure from r²SCAN+U (U = 2.4 eV on Ni), in its magnetic order", "program": "dft", "known_error": "In our tests of HSE06 on 15 magnetic insulators, beside four in which it gave no value or didn't finish, the electronic permittivity was typically 6% from the measured one, and no crystal's mean error was much over 10%, except in two compounds of Eu, whose values were 20 and 51% too high, but no tested crystal had a moment on a 4d or 5d metal."}, "notes": ["The indices and the reflectance, at normal incidence, hold well below the gap and above the vibrations, and the polarisability is by Clausius and Mossotti's relation. A single permittivity is a mean over directions, and the single index and the reflectance follow from the mean electronic permittivity. The principal indices are listed lowest first, and the birefringence is their spread.", "Tensors have x along a and y in the plane of a and b, and a Born tensor is that of the atom at its site's listed position, with a row for each direction of the field. An element's sites are numbered in the structure's order.", "The structure's stability wasn't tested in HSE06.", "The remaining notes are on the crystal's structure and ground state.", "r²SCAN+U can choose the wrong magnetic order, or give one to a crystal that really has none."], "caution": "Some of these results are doubtful; see the notes after them.", "values": {"electronic_permittivity": 2.71, "refractive_index": 1.65, "principal_refractive_indices": [1.556, 1.683, 1.695], "birefringence": 0.139, "reflectance_below_the_gap": 0.06, "electronic_polarisability_Å3_per_formula_unit": 12.6, "electronic_permittivity_tensor": [[2.59, 0, 0.22], [0, 2.83, 0], [0.22, 0, 2.7]], "born_charges_e": [{"site": "Ag", "mean": 2.31, "tensor": [[1.96, 0, 0.33], [0, 2.69, 0], [0.28, 0, 2.29]]}, {"site": "Zn", "mean": 2.36, "tensor": [[2.11, 0, 0.22], [0, 2.4, 0], [-0.13, 0, 2.56]]}, {"site": "Ni", "mean": 2.25, "tensor": [[2.37, 0, 0.02], [0, 1.99, 0], [0.11, 0, 2.39]]}, {"site": "F1", "mean": -1.15, "tensor": [[-0.57, 0, 0.1], [0, -1.82, 0], [0.05, 0, -1.05]]}, {"site": "F2", "mean": -1.16, "tensor": [[-0.66, 0, -0.06], [0, -1.49, 0], [0, 0, -1.32]]}, {"site": "F3", "mean": -1.13, "tensor": [[-1.53, 0, -0.23], [0, -0.54, 0], [-0.12, 0, -1.31]]}, {"site": "F4", "mean": -1.15, "tensor": [[-1.63, 0, -0.1], [0, -0.68, 0], [-0.11, 0, -1.14]]}]}, "structure": {"cell": {"a": 6.753, "b": 6.711, "c": 6.414, "beta": 92.6}, "sites": [["Ag", "2a", 0, 0, 0], ["Zn", "2c", 0, 0, 0.5], ["Ni", "4i", 0.498, 0, 0.2582], ["F", "4g", 0, 0.3171, 0], ["F", "4h", 0, 0.3054, 0.5], ["F", "4i", 0.2022, 0, 0.2612], ["F", "4i", 0.2131, 0, 0.7174]], "relaxed_in": "r²SCAN+U (U = 2.4 eV on Ni)", "starting_structure": "a calculated one from the Alexandria database"}, "ground_state": {"method": "r²SCAN+U", "program": "dft", "energy_above_hull_meV_per_atom": 36, "magnetic_order": "antiferromagnetic", "kind_of_order_is_decided_in_this_method": false}, "notes_on_the_results": {"notes": ["Where the gap without exact exchange is narrow or closed, as it is here, HSE06's electronic permittivity can be far off.", "The remaining notes are on the crystal's structure and ground state.", "The magnetic order is undecided, since the lowest states are too close to rank with confidence.", "The gap depends on the order: in r²SCAN+U and on the same k-points, another state, with a net moment of 3.0 μB per formula unit, has a gap that is 0.07 eV narrower.", "The crystal has moments on Ag, which has no U, and in our tests on such compounds the gap in r²SCAN+U was typically a third of HSE06's."]}, "run_times": {"this_property": ["HSE06 single point (24 atoms, 32 k-points, spin-polarised): 73 s on 16 vCPUs (AMD EPYC).", "HSE06 DFPT permittivity and Born charges with their ground state (24 atoms, 32 k-points, spin-polarised): 79 min on 32 vCPUs (Intel Xeon).", "Together these used 43 vCPU-hours."]}}